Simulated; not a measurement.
{"formula": "Ga4As3P", "space_group": "P-43m", "property": "dielectric response", "method": {"name": "r²SCAN perturbation theory, at 0 K", "program": "dft", "known_error": "In our tests against measurements, in r²SCAN, electronic permittivities of main-group and closed-shell compounds were typically 4% too high (65 crystals), and static ones under 20 were 4% off (85, mostly measured at room temperature)."}, "notes": ["In our tests on crystals that have gaps under 1.5 eV and no Pb or Bi, the electronic permittivity was up to 40% off.", "The indices and the reflectance, at normal incidence, hold well below the gap and above the vibrations, and the polarisability is by Clausius and Mossotti's relation.", "Tensors have x along a and y in the plane of a and b, and a Born tensor is that of the atom at its site's listed position, with a row for each direction of the field.", "The listed frequencies are harmonic, at Γ and transverse, with each degenerate set given once. Stability away from Γ wasn't calculated.", "The static permittivity is for a cell that keeps its shape, so it leaves out any part from a piezoelectric strain.", "The remaining notes are on the crystal's structure and ground state.", "The gap in r²SCAN is typically 20 to 30% too narrow, by our tests."], "caution": "Some of these results are doubtful; see the notes after them.", "values": {"static_permittivity": 12.9, "electronic_permittivity": 10.9, "ionic_permittivity": 1.99, "refractive_index": 3.3, "principal_refractive_indices": [3.305, 3.305, 3.305], "birefringence": 0.0, "reflectance_below_the_gap": 0.287, "electronic_polarisability_Å3_per_formula_unit": 32.4, "static_permittivity_tensor": [[12.9, 0, 0], [0, 12.9, 0], [0, 0, 12.9]], "electronic_permittivity_tensor": [[10.9, 0, 0], [0, 10.9, 0], [0, 0, 10.9]], "born_charges_e": [{"site": "Ga", "mean": 2.15, "tensor": [[2.15, -0.01, -0.01], [-0.01, 2.15, -0.01], [-0.01, -0.01, 2.15]]}, {"site": "As", "mean": -2.07, "tensor": [[-1.95, 0, 0], [0, -2.13, 0], [0, 0, -2.13]]}, {"site": "P", "mean": -2.38}], "infrared_active_frequencies_cm-1": [91, 236, 264, 342], "permittivity_that_each_adds": [0.0, 0.06, 1.2, 0.73], "other_optical_frequencies_cm-1": [85, 238, 242, 254], "highest_polar_longitudinal_frequency_cm-1": 355}, "measured": ["Measured on GaP0.25As0.75 (alloy, F-43m): electronic permittivity 10.291 (single crystal, 300 K, infrared optical measurement).", "Measured on GaP0.25As0.75 (alloy): electronic permittivity 10.087 (single crystal, 87 K, infrared optical measurement).", "Measured on GaAs0.75P0.25 (alloy, F-43m): refractive index 3.24 (polycrystal, at 2070 nm, 300 K, Se- or Te-doped, n~1e18 cm-3).", "Measured on GaAs0.75P0.25 (alloy): refractive index 3.21 (polycrystal, at 2070 nm, 87 K, Se- or Te-doped, n~1e18 cm-3)."], "structure": {"cell": {"a": 5.611}, "sites": [["Ga", "4e", 0.2457, 0.2457, 0.2457], ["As", "3c", 0, 0.5, 0.5], ["P", "1a", 0, 0, 0]], "relaxed_in": "r²SCAN", "starting_structure": "an ordered model of a disordered alloy, made by putting other elements into a structure from the Materials Project or the Crystallography Open Database and relaxing it with the learned potential PET-OMat"}, "ground_state": {"method": "r²SCAN", "program": "dft", "energy_above_hull_meV_per_atom": 5, "magnetic_order": "none"}, "notes_on_the_results": {"notes": ["The k-mesh may be coarse for the vibrations. It wasn't refined further, since a small error in their forces would change the static permittivity by under 4%.", "The least direct gap is only 1.28 eV in r²SCAN, whose gaps are usually too narrow, so the electronic permittivity and the figures that follow from it may be too large. In our tests r²SCAN's ε∞ was 7% above measurement in GaAs, but 29% in Cu₂O, whose band edge has d states.", "Of the 1.99 that the ions add to the mean permittivity, 1.20 comes from the vibration at 264 cm⁻¹ (kinetic energy 51% As and 48% Ga) and 0.73 from that at 342 cm⁻¹ (82% P and 18% Ga). The polar vibrations' mean frequency, weighted by what each adds and taken over inverse squares, is 287 cm⁻¹.", "The lowest optical vibration's kinetic energy is 58% Ga and 42% As, and the highest one's 82% P and 18% Ga."]}, "run_times": {"this_property": ["r²SCAN DFPT Γ-point phonons, permittivity and Born charges with their ground state (8 atoms, 128 k-points, 432-point k-mesh for the density and further k-points of its own for the field's response): 66 s on 16 vCPUs (AMD EPYC)."]}}